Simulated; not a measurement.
{"formula": "ZrSe5", "space_group": "Cmcm", "property": "a calculation that gave no result", "of": {"calculation": "the study of a defect", "settings": {"put": "vacancy", "on": "Se", "light": true}}, "method": {"name": "the study of a defect, for the crystal as relaxed in r²SCAN+rVV10", "program": "dft"}, "caution": "The crystal's structure or ground state is in some doubt; see the notes after the results.", "structure": {"cell": {"a": 3.705, "b": 13.807, "c": 12.355}, "sites": [["Zr", "4c", 0, 0.1762, 0.25], ["Se", "4c", 0, 0.8222, 0.25], ["Se", "8f", 0, 0.2825, 0.0601], ["Se", "8f", 0, 0.441, 0.6541]], "relaxed_in": "r²SCAN+rVV10", "starting_structure": "a calculated one, made by putting other elements into a structure from the Materials Project or the Crystallography Open Database and relaxing it with the learned potential PET-OMat"}, "ground_state": {"method": "r²SCAN+rVV10", "program": "dft", "energy_above_hull_meV_per_atom": 37, "magnetic_order": "none"}, "notes_on_the_results": {"notes": ["The crystal has no gap in HSE06, so its defects have no levels.", "The remaining notes are on the crystal's structure and ground state.", "The ground state's bands, in r²SCAN+rVV10, touch or overlap only slightly, and that functional can close a real gap."]}, "run_times": {"this_calculation": ["r²SCAN single point, 2 runs (12 atoms): 12 s (40 k-points) and 23 s (180 k-points) on 4 vCPUs (AMD EPYC).", "r²SCAN single point with band energies, 4 runs (12 atoms, 80 k-points): from 10 s (bands at 74 k-points) to 29 s (bands at 443 k-points) on 16 vCPUs (AMD EPYC), summing to 67 s.", "r²SCAN single point with band energies, 3 runs (12 atoms, 80 k-points): from 18 s (bands at 29 k-points) to 22 s (bands at 43 k-points) on 4 vCPUs (AMD EPYC), summing to 60 s.", "HSE06 single point with band energies, 2 runs (12 atoms, 81 k-points): 5.3 min (bands at 5 k-points) and 8.2 min (bands at 13 k-points) on 16 vCPUs (AMD EPYC).", "Together these used 4.0 vCPU-hours."]}}